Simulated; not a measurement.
{"formula": "LiB3O5", "space_group": "Pna2_1", "property": "a structure, formation energy and energy above competing phases from up to four learned potentials", "method": {"name": "a look by learned potentials, starting from the crystal as relaxed in r²SCAN", "program": "UPET 0.3.1; MACE 0.3.16; ASE 3.30", "run_in": "the learned potential PET-MAD", "as_run": ["Learned potentials relaxed the crystal again, with its symmetry kept, so the structure and all values here come from their relaxations and not from DFT's. They give no moments and no gap. This is PET-MAD's structure."], "in_general": "Up to four learned potentials, and not DFT, relax the crystal, its elements and its likeliest competing phases: PET-MAD 1.6 and PET-OMATPES, which learned r²SCAN, and PET-OMat and MACE-MPA-0, which learned PBE. The first that suits it gives the values. None has dispersion or tells magnetic orders apart. For nine in ten dense, nonmagnetic crystals, volume was within 1% of r²SCAN's, and energy above competing phases within 25 meV per atom. ASE relaxes each structure, and our own scripts compare their energies. A gas is taken as a solid, with a fixed correction to r²SCAN's gas in the potentials that learned that functional."}, "notes": ["potential | learned from | space group | volume (Å³ per atom) | formation energy (eV per atom) | height above the lowest mixture (meV per atom)", "Fixed settings of the potentials' relaxations of a crystal and its competing phases, unless a run says otherwise: BFGS moves the atoms and the cell together, in steps of up to 0.15 Å, until the forces are under 0.003 eV/Å or ten energies in a row lie within 0.04 meV per atom. It stops after 300 steps, or fewer in a cell of over 20 atoms, and has then settled only if its energy moved by under 2 meV per atom in the last fifth of those steps."], "values": {"volume_in_a_learned_potential_at_its_own_relaxed_structure_in_Å³_per_atom": 8.87, "formation_energy_in_a_learned_potential_at_its_own_relaxed_structures_in_eV_per_atom": -2.597, "energy_above_competing_phases_in_a_learned_potential_at_its_own_relaxed_structures_in_meV_per_atom": 0}, "structure": {"cell": {"a": 8.384, "b": 7.346, "c": 5.188}, "sites": [["Li", "4a", 0.0826, 0.0684, 0], ["B", "4a", 0.0093, 0.6647, 0.1367], ["B", "4a", 0.1576, 0.7486, 0.7589], ["B", "4a", 0.1949, 0.4422, 0.9405], ["O", "4a", 0.0589, 0.7986, 0.9628], ["O", "4a", 0.0853, 0.5032, 0.141], ["O", "4a", 0.1164, 0.2941, 0.7932], ["O", "4a", 0.1601, 0.8733, 0.5635], ["O", "4a", 0.2405, 0.5901, 0.7595]], "relaxed_in": "r²SCAN", "starting_structure": "a measured one from the Crystallography Open Database"}, "notes_on_the_results": {"notes": ["Learned potentials relaxed the crystal again, with its symmetry kept, so the structure and all values here come from their relaxations and not from DFT's. They give no moments and no gap. This is PET-MAD's structure.", "Relaxed LiB₃O₅: space group Pna2_1, 36 atoms in the primitive cell, 8.87 Å³ per atom, 2.48 g/cm³", "{\"group\": \"Pna2_1\", \"cell\": {\"a\": 8.373, \"b\": 7.347, \"c\": 5.189}, \"sites\": [[\"Li\", \"4a\", 0.0811, 0.0686, 0], [\"B\", \"4a\", 0.0092, 0.6646, 0.1377], [\"B\", \"4a\", 0.158, 0.7484, 0.7614], [\"B\", \"4a\", 0.1951, 0.4419, 0.942], [\"O\", \"4a\", 0.0594, 0.7988, 0.965], [\"O\", \"4a\", 0.0847, 0.5029, 0.1415], [\"O\", \"4a\", 0.1167, 0.294, 0.7938], [\"O\", \"4a\", 0.1601, 0.8728, 0.5657], [\"O\", \"4a\", 0.2412, 0.5901, 0.7618]]}", "Neighbours: Li has 5 O (4 at 1.99 to 2.09 and 1 at 2.75 Å) [1 more O at 2.86 Å]. B1 and B2 have 3 O at 1.35 to 1.40 Å. B3 has 4 O (2 at 1.46, 1 at 1.48 and 1 at 1.49 Å). O1, O3 and O5 have 2 B at 1.36 to 1.49 Å (119 to 120° apart) and 1 Li at 1.99 to 2.02 Å. O2 has 2 B at 1.35 and 1.46 Å (124° apart). O4 has 2 B at 1.37 and 1.46 Å (125° apart) and 2 Li at 2.09 and 2.75 Å. The shortest Li–B distance is 2.74 Å and Li–Li 3.10 Å.", "PET-MAD | r²SCAN | Pna2_1 | 8.87 | −2.597 | 0", "PET-OMATPES | r²SCAN | Pna2_1 | 8.82 | −2.579 | −1", "PET-OMat | PBE | Pna2_1 | 9.21 | −2.424 | 5", "MACE-MPA-0 | PBE | Pna2_1 | 9.27 | −2.383 | 6", "Each potential's energies are on its own scale. It relaxed the elements too, and the listed phases that were likeliest to compete: 6 compounds of other formulas. In PET-MAD the energy above these competing phases is 0 meV per atom, which is the height above the mixture.", "In PET-MAD, PET-OMat and MACE-MPA-0, the lowest mixture is 59% Li₃B₁₁O₁₈ (from the Materials Project, space group P2_1/c) and 41% Li₃B₇O₁₂ (from the Materials Project, space group P-1), by atoms. In PET-OMATPES, it is 81% Li₃B₇O₁₂ (from the Materials Project, space group P-1) and 19% B₂O₃ (from the Materials Project, space group P3_121), by atoms.", "Relaxing the crystal took 15 steps in PET-MAD, 21 steps in PET-OMATPES (from PET-MAD's result), 31 steps in PET-OMat and 27 steps in MACE-MPA-0."]}, "run_times": {"this_calculation": ["The learned potentials MACE-MPA-0, PET-MAD, PET-OMat and PET-OMATPES, relaxation in each, 11 runs: from 20 s (1 atom) to 1.7 min (44 atoms) on 4 vCPUs (AMD EPYC), summing to 10 min.", "The learned potentials MACE-MPA-0, PET-MAD, PET-OMat and PET-OMATPES, relaxation in each (128 atoms): 7.3 min on 16 vCPUs (AMD EPYC).", "Together these used 2.7 vCPU-hours."]}}